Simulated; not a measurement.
{"formula": "Al5As3S3", "space_group": "Pmm2", "property": "point defect", "of": {"defect": "interstitial H"}, "method": {"name": "DD-RSH-CAM supercell at one k-point, with the atoms held where r²SCAN left them after a search in PBEsol, and corrected for its size", "program": "VASP 6.6.1, with our DFT code for the band gap and the permittivities, and pydefect 0.10.1 for the correction", "known_error": "Hydrogen's levels were 0.13 eV from measured ones on average in eight semiconductors."}, "notes": ["Charges from +1 to −1 were calculated, in a supercell of 55 atoms whose images lie 9.6 Å apart. There, at one mean-value k-point, away from Γ, VASP relaxed twelve defect structures with PBEsol, and then, with r²SCAN, the best at each charge that the defect held. A relaxation stops, often at its first step in the second functional, once it is predicted to gain under 4 meV more in the first or 8 meV in the second, and that gain is counted. One that runs out of steps may have up to 50 meV left. The size correction (after Kumagai and Oba) uses a static permittivity of 8.0 to 9.6 by axis.", "Only its likeliest places were calculated, so a lower one may have been missed. Only the nearest neighbours are listed, so longer bonds may be left out.", "The remaining notes are on the crystal's structure and ground state.", "The gap in r²SCAN is typically 20 to 30% too narrow, by our tests."], "caution": "Some of these results are doubtful; see the notes after them.", "structure": {"cell": {"a": 3.878, "b": 11.617, "c": 5.583}, "sites": [["Al", "1a", 0, 0, 0], ["Al", "2g", 0, 0.3462, 0.0311], ["Al", "2h", 0.5, 0.1755, 0.5045], ["As", "1c", 0.5, 0, 0.2621], ["As", "2g", 0, 0.178, 0.7641], ["S", "1b", 0, 0.5, 0.8066], ["S", "2h", 0.5, 0.3367, 0.2687]], "relaxed_in": "r²SCAN", "starting_structure": "a calculated one, made by putting other elements into a structure from the Materials Project or the Crystallography Open Database and relaxing it with the learned potential PET-OMat"}, "values": {"host_band_gap_eV": 2.67, "stable_charges": [1, -1], "transition_levels": [{"charges": "+1/-1", "above_valence_band_eV": 1.83, "below_conduction_band_eV": 0.84}]}, "ground_state": {"method": "r²SCAN", "program": "our DFT code", "energy_above_hull_meV_per_atom": 25, "magnetic_order": "none"}, "notes_on_the_results": {"notes": ["VASP then ran DD-RSH-CAM on three of the defect's structures and on the perfect cell, with the atoms held. Those are the states that were stable in r²SCAN or might become so, and the hybrid hasn't tested any other charge. The valence-band top is the perfect cell's highest level, moved by r²SCAN's step from its k-point to the true top, and the gap of 2.7 eV is DD-RSH-CAM's by our DFT code. DD-RSH-CAM's share of exact exchange falls from 100% at short range to 16% at long range, which is the inverse of the crystal's electronic permittivity, and is half way between at 0.4 Å.", "As the Fermi level rises through the gap, the defect's charge goes from +1 to −1. (+1/−1) lies 1.83 eV above the valence-band top and 0.84 eV below the conduction-band bottom. It takes more than one electron at once (negative U), and there the charge 0 lies 0.78 eV higher.", "Counting from the valence-band top, the study from r²SCAN's energies, in HSE06's gap of 2.3 eV, has (+1/−1) unsettled at 1.42 eV.", "At a charge of +1, it has 1 S at 1.41 Å. At a charge of −1, it has 3 Al at 1.80 to 2.16 Å."]}, "run_times": {"this_property": ["Our DFT code, r²SCAN DFPT permittivity and Born charges with their ground state (11 atoms, 64 k-points, further k-points of its own for the field's response): 61 s on 4 vCPUs (AMD EPYC 9R45).", "Our DFT code, RPA@r²SCAN dielectric matrix at one q-point with its ground state (11 atoms, 4 k-points, 1,049 empty bands, 150 eV screening cutoff): 30 s on 16 vCPUs (AMD EPYC).", "Our DFT code, DD-RSH-CAM single point (11 atoms, 32 k-points): 51 s on 16 vCPUs (Intel Xeon).", "Our DFT code, DD-RSH-CAM's screened stand-in single point with band energies (11 atoms, 32 k-points, bands at 4 k-points): 63 s on 16 vCPUs (AMD EPYC).", "Our DFT code, r²SCAN single point (11 atoms, 32 k-points): 7 s on 4 vCPUs (AMD EPYC).", "Our DFT code, HSE06 single point with band energies (11 atoms, 32 k-points, bands at 4 k-points): 83 s on 16 vCPUs (AMD EPYC).", "Our DFT code, r²SCAN single point with band energies (11 atoms, 72 k-points, bands at 4 k-points): 14 s on 4 vCPUs (AMD EPYC).", "Our DFT code, r²SCAN DFPT Γ-point phonons, permittivity and Born charges with their ground state (11 atoms, 64 k-points, further k-points of its own for the field's response): 47 s on 16 vCPUs (AMD EPYC).", "pydefect, finite-size charge corrections, 20 runs: 2 to 5 s each on 4 vCPUs, summing to 48 s.", "Its runs, timed or not, include those on the perfect crystal, and the semilocal search for the defect's structures."]}}